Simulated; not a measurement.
{"formula": "Li2ZnSnSe4", "space_group": "Pc", "property": "point defect", "of": {"defect": "Se vacancy", "site": ["Se", "2a", 0.8689, 0.3455, 0.7507]}, "method": {"name": "DD-RSH-CAM supercell at one k-point, with the atoms held where r²SCAN left them after a search in PBEsol, and corrected for its size", "program": "VASP 6.6.1, with our DFT code for the band gap and the permittivities, and pydefect 0.10.1 for the correction", "known_error": "Seven anion vacancies' levels were 0.2 eV from measured ones on average."}, "notes": ["The remaining notes are on the crystal's structure and ground state.", "The gap in r²SCAN is typically 20 to 30% too narrow, by our tests."], "caution": "Some of these results are doubtful; see the notes after them.", "structure": {"cell": {"a": 6.732, "b": 7.068, "c": 10.738, "beta": 128.78}, "sites": [["Li", "2a", 0, 0.1598, 0], ["Li", "2a", 0.2534, 0.335, 0.755], ["Zn", "2a", 0.7475, 0.3249, 0.2509], ["Sn", "2a", 0.4995, 0.1729, 0.5028], ["Se", "2a", 0.1166, 0.1822, 0.4982], ["Se", "2a", 0.382, 0.3277, 0.2515], ["Se", "2a", 0.6275, 0.1673, 0.0086], ["Se", "2a", 0.8689, 0.3455, 0.7507]], "relaxed_in": "r²SCAN", "starting_structure": "a measured one from the Crystallography Open Database"}, "values": {"host_band_gap_eV": 3.26, "stable_charges": [2, 1, 0], "further_charges_may_be_stable": true, "transition_levels": [{"charges": "+2/+1", "above_valence_band_eV": 1.17, "below_conduction_band_eV": 2.08}, {"charges": "+1/0", "above_valence_band_eV": 1.3, "below_conduction_band_eV": 1.95}]}, "ground_state": {"method": "r²SCAN", "program": "our DFT code", "energy_above_hull_meV_per_atom": 0, "magnetic_order": "none"}, "notes_on_the_results": {"notes": ["Charges from +2 to 0 were calculated, in a supercell of 48 atoms whose images lie 9.8 Å apart. There, at one mean-value k-point, away from Γ, VASP relaxed nine defect structures with PBEsol, and then, with r²SCAN, the best at each charge that the defect held. A relaxation stops, often at its first step in the second functional, once it is predicted to gain under 4 meV more in the first or 8 meV in the second, and that gain is counted. One that runs out of steps may have up to 50 meV left. The size correction (after Kumagai and Oba) uses a static permittivity of 7.5 to 8.3 by axis. Of three sites it is on the one that is lowest at a charge of +2, by 0.08 and 0.15 eV in PBEsol. Its other charges were started only there, and on another site its levels may differ. Of the four sites that Se has, only three were calculated.", "VASP then ran DD-RSH-CAM on three of the defect's structures and on the perfect cell, with the atoms held. Those are the states that were stable in r²SCAN or might become so, and the hybrid hasn't tested any other charge. The valence-band top is the perfect cell's highest level, moved by r²SCAN's step from its k-point to the true top, and the gap of 3.3 eV is DD-RSH-CAM's by our DFT code. These values leave out spin–orbit coupling, which narrows the ground state's gap by 0.10 eV. DD-RSH-CAM's share of exact exchange falls from 100% at short range to 19% at long range, which is the inverse of the crystal's electronic permittivity, and is half way between at 0.4 Å.", "As the Fermi level rises through the gap, the defect's charge seems to go from +2 to +1, then 0. (+2/+1) lies 1.17 eV above the valence-band top and 2.08 eV below the conduction-band bottom. (+1/0) lies 1.30 eV above the valence-band top and 1.95 eV below the conduction-band bottom. No negative state was found to be stable in the gap.", "Counting from the valence-band top, the study from r²SCAN's energies, in HSE06's gap of 2.6 eV, has (+2/+1) at 0.58 eV; (+1/0) at 0.77 eV. That puts (+2/+1) 2.00 eV and (+1/0) 1.80 eV below HSE06's conduction-band bottom.", "At a charge of +2, its nearest Zn (at first 2.47 Å away) moves about 0.7 Å outwards, its nearest Sn (at first 2.54 Å away) moves about 0.8 Å outwards, and its 2 nearest Li (at first 2.56 to 2.59 Å away) move by 0.4 to 0.8 Å outwards. At a charge of +1, with one unpaired electron and 61% of the atoms' spin on one Sn and one Se, its nearest Zn (at first 2.47 Å away) moves about 0.65 Å outwards, its nearest Sn (at first 2.54 Å away) moves about 0.05 Å inwards, and its 2 nearest Li (at first 2.56 to 2.59 Å away) move by 0.5 to 0.7 Å outwards. At a charge of 0, its nearest Zn (at first 2.47 Å away) moves about 0.5 Å outwards, its nearest Sn (at first 2.54 Å away) moves about 0.55 Å inwards, and its 2 nearest Li (at first 2.56 to 2.59 Å away) move about 0.4 Å outwards.", "No run was made at a negative charge, since the search stops where PBEsol shows no level of the defect's own for more electrons, so such a state isn't ruled out.", "The study in r²SCAN has these doubts, which the hybrid hasn't tested. A separate search, for the crystal's doping limits, found this defect lower, with a formation energy at the valence-band top of 6.01 eV at a charge of −2, though perhaps on another site. So a stable charge or a level may be missing or wrong here.", "The charge +1 is stable by only 0.07 eV, which is within this method's error, so it may not be stable at all."]}, "run_times": {"this_property": ["Our DFT code, r²SCAN DFPT permittivity and Born charges with their ground state (16 atoms, 36 k-points, further k-points of its own for the field's response): 67 s on 16 vCPUs (AMD EPYC).", "Our DFT code, RPA@r²SCAN dielectric matrix at one q-point with its ground state (16 atoms, 2 k-points, 1,662 empty bands, 150 eV screening cutoff): 57 s on 16 vCPUs (AMD EPYC).", "Our DFT code, DD-RSH-CAM single point (16 atoms, 36 k-points): 3.2 min on 16 vCPUs (AMD EPYC).", "Our DFT code, DD-RSH-CAM's screened stand-in single point with band energies (16 atoms, 36 k-points, bands at 3 k-points): 9.3 min on 16 vCPUs (Intel Xeon).", "Our DFT code, r²SCAN single point (16 atoms, 36 k-points): 26 s on 4 vCPUs (Intel Xeon).", "Our DFT code, HSE06 single point with band energies (16 atoms, 36 k-points, bands at 3 k-points): 4.6 min on 16 vCPUs (Intel Xeon).", "Our DFT code, r²SCAN single point with band energies (16 atoms, 54 k-points, bands at 4 k-points): 28 s on 4 vCPUs (Intel Xeon).", "Our DFT code, r²SCAN DFPT Γ-point phonons, permittivity and Born charges with their ground state (16 atoms, 36 k-points, further k-points of its own for the field's response): 2.0 min on 16 vCPUs (AMD EPYC).", "pydefect, finite-size charge corrections, 10 runs: 2 to 3 s each on 4 vCPUs (AMD EPYC), summing to 27 s.", "Its runs, timed or not, include those on the perfect crystal, and the semilocal search for the defect's structures."]}}